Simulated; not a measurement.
{"formula": "LaNiPdGe2", "space_group": "I-4m2", "property": "electric field gradients and quadrupole couplings", "method": {"name": "r²SCAN", "program": "our DFT code", "known_error": "In our tests on 74 crystals, 83 quadrupole couplings of various elements lay typically 10% from the measured ones, and within 25% four times in five, though small ones can be far off."}, "notes": ["The gradients are for atoms at rest. Vzz is the tensor's principal value of largest size. A coupling is the size of eQVzz/h, for the isotope's tabulated quadrupole moment Q (Stone, IAEA, INDC(NDS)-0833, 2021).", "The gradient at Pd is what is left of large parts that cancel. In our repeats of gradients over 0.3 × 10²¹ V/m² that passed our other checks, our DFT code's and VASP's sizes differed by over a quarter at 3 of 36 sites of Pd and 12 of 55 of Pt.", "The gradient at Ni is less sure than the known error says. In our repeats of gradients over 0.3 × 10²¹ V/m² that passed our other checks, our DFT code's and VASP's sizes differed by over a quarter at 17 of 48 sites of Ni and 12 of 44 of Ir, against 4% of all others."], "caution": "Some of these results are doubtful; see the notes after them.", "structure": {"cell": {"a": 4.289, "c": 10.043}, "sites": [["La", "2a", 0, 0, 0], ["Ni", "2c", 0, 0.5, 0.25], ["Pd", "2d", 0, 0.5, 0.75], ["Ge", "4e", 0, 0, 0.3713]], "relaxed_in": "r²SCAN", "starting_structure": "a calculated one from the Alexandria database"}, "values": {"sites": {"La": {"Vzz_1e21_V_per_m2": -1.01, "asymmetry": 0.0, "Vzz_axis": "along c", "isotope": "139La", "quadrupole_coupling_size_MHz": 5.04, "highest_NQR_line_MHz": 1.08}, "Ni": {"Vzz_1e21_V_per_m2": 0.51, "asymmetry": 0.0, "isotope": "61Ni", "quadrupole_coupling_size_MHz": 1.98, "highest_NQR_line_MHz": 0.991}, "Pd": {"Vzz_1e21_V_per_m2": 2.21, "asymmetry": 0.0, "isotope": "105Pd", "quadrupole_coupling_size_MHz": 35.3, "highest_NQR_line_MHz": 10.6}, "Ge": {"Vzz_1e21_V_per_m2": 8.04, "asymmetry": 0.12, "isotope": "73Ge", "quadrupole_coupling_size_MHz": 38.1, "highest_NQR_line_MHz": 6.34}}}, "ground_state": {"method": "r²SCAN", "program": "our DFT code", "energy_above_hull_meV_per_atom": 51, "magnetic_order": "none"}, "notes_on_the_results": {"notes": ["At Ni, Pd and Ge, a coarser mesh of k-points may change the gradient by up to a quarter, or by 0.04 × 10²¹ V/m² where it is small.", "The remaining notes are on the crystal's structure and ground state.", "The crystal lies 51 meV per atom above another structure of this formula, one built by analogy with a form of LaPdPtGe₂, in space group P4/nmm."]}, "run_times": {"this_property": ["Our DFT code, r²SCAN single point with electric field gradients, 2 runs (5 atoms): 48 s (2,025 k-points) and 93 s (4,608 k-points) on 4 vCPUs (Intel Xeon)."]}}